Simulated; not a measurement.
{"material": "amorphous SiO₂/largely crystalline HfO₂ with an oxide layer of 75% Sr and 25% Ge", "family": "dipole layers between amorphous silica and largely crystalline hafnia", "design": {"dopant": "Ge", "codopant": "Sr", "share": 75}, "added_cations_1e14_per_cm2": {"Ge": 1.81, "Sr": 5.44}, "method": "Learned potentials made this structure. NEP89 quenched the two films, and PET-MAD relaxed them, and then, with every mass set to 25 u, melted the middle of the stack at 5000 K, held it at 3200 K for 4.5 ps, cooled it to 1400 K in 9 ps and then to 100 K, and relaxed it. r²SCAN at 500 eV (PAW, Γ point, dipole correction) then relaxed it for up to 12 steps, towards 0.12 eV/Å. Atoms tagged 0 stayed where the potentials put them, and those tagged 2 moved as one body. The undoped stacks' and crystalline oxides' values were calculated beforehand in the DFT code, with the same PAW files. A threshold shift is the vacuum step of a blank, which is the same stack with a layer of HfO₂, less this stack's.", "check_against_measurements": "This method missed its check: for six elements, differences between mean shifts were 0.32 V off, where 0.25 was allowed and predicting no change gives 0.44. That supports a large change's direction, and not its size. The other quantities are unchecked. No measured shift was compared for Ge. Measured with Sr alone, in other stacks: the most negative of five caps of unknown dose (Kirsch et al., Applied Physics Letters, 2008), whose shifts were 0.25 to 0.6 V in size (Sivasubramani et al., VLSI Symposium 2007).", "limits": "There is no silicon channel, gate metal or fixed charge, and the layer was put at the interface by hand. The potentials have no explicit long-range electrostatics. PET-MAD's energies favour large dipoles more than r²SCAN's do, so it probably exaggerates differences between layers. The slab's free faces can set its gap. The melt's height is fixed by an assumed volume for each oxide, which the added thickness mostly repeats.", "note": "This is one small glass. Its step scatters from glass to glass by 0.6 to 1.2 V, depending on the layer, so only the mean of many is a prediction. A state's shares are as the DFT code divides it among the atoms, and another division would give other shares.", "zero_of_the_shifts": "The blank only adds HfO₂ to HfO₂, which should shift nothing, yet its vacuum step lies 0.26 ± 0.05 V from that of the stack with no layer, for an unknown cause. So the zero of these shifts is unsure by about that much, and those from the blank were mostly more negative than the measured ones.", "threshold_shift_of_all_cells_V": {"mean": -0.923, "standard_error": 0.083, "cells": 128, "mean_from_the_stack_with_no_layer": -0.659}, "r2SCAN": {"vacuum_step_hafnia_less_silica_eV": -0.543, "slab_gap_eV": 4.304, "highest_filled_state_shares": {"Si": 0.03, "O": 0.96, "Hf": 0.0, "Sr": 0.01, "Ge": 0.0}, "lowest_empty_state_shares": {"Si": 0.0, "O": 0.4, "Hf": 0.58, "Sr": 0.0, "Ge": 0.01}, "threshold_shift_V": -0.078, "largest_force_left_eV_per_angstrom": 0.08, "dopants": {"Ge": {"effective_coordination_number": 3.93, "oxygen_bond_angstrom": 1.76, "share_of_its_oxygens_on_Si": 0.14, "share_of_its_oxygens_on_Hf": 0.71}, "Sr": {"effective_coordination_number": 5.91, "oxygen_bond_angstrom": 2.564, "share_of_its_oxygens_on_Si": 0.41, "share_of_its_oxygens_on_Hf": 0.59}}, "Si_O_Si_bridges": 44, "oxygens_on_one_Si": 8, "O_O_bonds": 0}, "structure_from_the_learned_potentials": {"cell_angstrom": [10.5, 10.5, 29.0], "elements": "Si O O Si Si O O O O Si O O O Si O Si O Si O O O O Si O Si Si Si Si O O Si O O O Si Si Si Si O O O O Si O O O Si O O O O O O O O Si O O O O O O O O O Si O Si O Si O Si O O O Hf O O Hf O Hf Hf Hf O O Hf Hf O Hf O O O Hf O Hf O O O O O Hf Hf O O Hf O Hf O O O O O O Hf Hf O O Hf O O O O O Hf O Hf O O O Hf O Hf O O O Hf Hf O O Hf O O O O O O Sr Sr Sr O Sr O O O O O Ge Sr O Sr Ge O", "tags": "011110101110101011011100011100110011010010000101001111111101111000100001212211212121211222211211112122212211112111122122121122222212211212112121111111111111111111", "positions_angstrom": [[6.169, 8.598, 8.435], [7.156, 2.27, 15.303], [9.758, 3.143, 9.807], [9.94, 10.03, 10.815], [7.713, 6.138, 11.793], [3.147, 6.063, 6.676], [2.583, 5.577, 11.359], [7.966, 6.501, 5.932], [5.474, 8.118, 9.843], [6.933, 8.448, 13.616], [0.373, 3.545, 12.238], [3.481, 0.656, 8.096], [6.176, 5.648, 11.737], [1.668, 5.991, 7.366], [6.016, 9.034, 12.33], [1.436, 3.488, 6.067], [1.045, 10.352, 10.938], [2.748, 0.919, 13.33], [7.749, 8.847, 8.626], [0.545, 3.841, 14.962], [5.072, 1.224, 10.116], [3.627, 9.48, 10.931], [9.06, 3.06, 6.412], [9.16, 4.525, 7.057], [2.323, 1.757, 8.283], [10.002, 4.202, 11.044], [5.351, 4.481, 12.484], [1.55, 6.417, 10.432], [2.502, 4.258, 5.054], [5.231, 5.897, 5.276], [8.74, 7.805, 9.347], [8.637, 4.79, 11.766], [0.892, 1.212, 8.805], [1.892, 6.64, 8.846], [4.856, 8.467, 11.304], [0.217, 2.852, 13.739], [6.396, 6.218, 6.42], [2.126, 9.325, 11.527], [6.425, 4.864, 7.357], [9.197, 1.808, 7.446], [7.627, 9.726, 14.233], [5.918, 7.503, 7.276], [6.14, 3.351, 6.78], [2.119, 2.193, 6.731], [5.834, 2.175, 7.85], [2.972, 2.719, 9.482], [3.899, 4.96, 5.703], [2.284, 9.815, 13.111], [10.445, 3.09, 5.472], [4.702, 3.563, 6.031], [2.16, 6.736, 13.932], [3.135, 1.595, 11.916], [0.179, 5.562, 10.465], [1.422, 1.673, 13.904], [4.155, 7.384, 12.263], [3.959, 2.277, 10.721], [4.879, 3.444, 11.341], [9.146, 0.633, 9.877], [7.493, 2.953, 5.898], [4.106, 5.025, 13.341], [7.959, 6.994, 10.478], [9.945, 8.645, 9.951], [3.866, 0.951, 14.451], [9.209, 6.753, 8.264], [0.376, 6.528, 6.445], [5.028, 0.92, 8.514], [7.871, 7.168, 13.066], [9.854, 1.72, 8.928], [5.696, 10.062, 8.014], [9.309, 6.097, 6.815], [1.32, 4.409, 7.427], [3.129, 6.22, 12.79], [7.356, 10.083, 22.128], [5.606, 8.655, 20.29], [2.102, 2.348, 23.894], [5.606, 3.719, 22.419], [3.811, 0.68, 18.293], [9.116, 7.922, 16.285], [3.858, 6.303, 23.522], [2.149, 8.678, 20.26], [2.106, 3.718, 22.421], [5.524, 9.995, 18.711], [9.105, 8.969, 22.421], [7.61, 0.256, 19.045], [5.609, 5.157, 23.945], [7.236, 2.021, 19.879], [0.307, 7.194, 19.759], [7.354, 7.557, 21.937], [0.358, 6.304, 23.522], [0.353, 7.556, 21.937], [9.106, 7.599, 23.895], [0.643, 5.858, 17.961], [1.998, 9.971, 18.547], [5.608, 10.408, 23.944], [2.127, 4.748, 18.704], [5.484, 0.927, 20.164], [5.556, 6.138, 19.967], [9.079, 2.992, 20.134], [2.103, 7.598, 23.897], [8.809, 0.414, 16.667], [2.105, 8.968, 22.423], [7.358, 6.304, 23.521], [3.851, 7.556, 21.938], [1.873, 10.3, 16.583], [0.356, 1.055, 23.519], [0.356, 10.082, 22.131], [0.47, 2.101, 19.814], [7.177, 8.376, 18.09], [2.125, 0.936, 20.072], [7.124, 5.837, 18.019], [0.352, 2.306, 21.935], [2.083, 6.157, 20.147], [3.718, 3.388, 18.238], [7.392, 7.087, 16.375], [7.355, 7.151, 19.801], [9.106, 10.407, 23.945], [3.849, 2.306, 21.936], [5.386, 4.719, 18.378], [0.358, 4.833, 22.132], [2.107, 10.406, 23.945], [2.123, 3.478, 20.344], [5.603, 2.349, 23.89], [0.86, 3.136, 18.144], [3.833, 7.345, 19.801], [2.109, 5.156, 23.946], [3.856, 1.055, 23.52], [9.103, 2.349, 23.891], [3.856, 4.832, 22.131], [5.604, 7.598, 23.893], [9.106, 3.72, 22.419], [7.187, 2.673, 17.92], [7.357, 1.055, 23.518], [3.855, 10.082, 22.131], [10.479, 0.431, 18.869], [3.767, 5.927, 18.198], [5.605, 8.97, 22.42], [3.807, 2.053, 19.806], [7.352, 2.308, 21.934], [5.663, 3.466, 20.103], [9.121, 9.534, 18.183], [9.107, 5.158, 23.945], [9.092, 6.097, 19.819], [7.357, 4.835, 22.129], [3.899, 8.683, 18.232], [6.377, 3.767, 13.516], [9.248, 10.005, 12.221], [9.171, 4.382, 17.94], [3.918, 9.285, 15.556], [2.538, 2.152, 16.25], [5.963, 0.142, 16.805], [7.403, 1.177, 12.834], [5.475, 4.448, 16.31], [8.025, 5.212, 15.555], [1.555, 7.836, 11.25], [9.389, 1.984, 13.789], [6.12, 7.756, 14.91], [6.755, 3.99, 15.244], [10.023, 10.21, 14.571], [9.046, 8.635, 20.153], [0.358, 6.168, 15.342], [7.288, 1.271, 16.734], [0.427, 8.522, 18.264]]}, "structure_after_r2SCAN": {"cell_angstrom": [10.5, 10.5, 29.0], "elements": "Si O O Si Si O O O O Si O O O Si O Si O Si O O O O Si O Si Si Si Si O O Si O O O Si Si Si Si O O O O Si O O O Si O O O O O O O O Si O O O O O O O O O Si O Si O Si O Si O O O Hf O O Hf O Hf Hf Hf O O Hf Hf O Hf O O O Hf O Hf O O O O O Hf Hf O O Hf O Hf O O O O O O Hf Hf O O Hf O O O O O Hf O Hf O O O Hf O Hf O O O Hf Hf O O Hf O O O O O O Sr Sr Sr O Sr O O O O O Ge Sr O Sr Ge O", "tags": "011110101110101011011100011100110011010010000101001111111101111000100001212211212121211222211211112122212211112111122122121122222212211212112121111111111111111111", "positions_angstrom": [[6.169, 8.598, 8.435], [7.055, 1.614, 14.976], [9.761, 3.132, 9.774], [10.039, 9.966, 10.719], [7.822, 6.042, 11.792], [3.147, 6.063, 6.676], [2.602, 5.534, 11.38], [7.966, 6.501, 5.932], [5.485, 8.056, 9.81], [7.018, 8.262, 13.576], [0.435, 3.408, 12.195], [3.481, 0.656, 8.096], [6.303, 5.521, 11.827], [1.668, 5.991, 7.366], [6.138, 8.897, 12.269], [1.436, 3.488, 6.067], [1.139, 10.3, 10.751], [2.785, 0.859, 13.249], [7.749, 8.847, 8.626], [0.332, 3.846, 14.91], [5.062, 1.235, 10.108], [3.7, 9.432, 10.961], [9.06, 3.06, 6.412], [9.16, 4.525, 7.057], [2.323, 1.757, 8.283], [10.075, 4.128, 11.04], [5.374, 4.32, 12.347], [1.583, 6.368, 10.433], [2.502, 4.258, 5.054], [5.231, 5.897, 5.276], [8.737, 7.792, 9.344], [8.716, 4.694, 11.746], [0.892, 1.212, 8.805], [1.892, 6.64, 8.846], [4.925, 8.398, 11.287], [0.236, 2.774, 13.729], [6.396, 6.218, 6.42], [2.156, 9.28, 11.442], [6.425, 4.864, 7.357], [9.197, 1.808, 7.446], [7.704, 9.54, 14.183], [5.918, 7.503, 7.276], [6.14, 3.351, 6.78], [2.119, 2.193, 6.731], [5.834, 2.175, 7.85], [2.934, 2.74, 9.439], [3.899, 4.96, 5.703], [2.164, 9.808, 12.999], [10.445, 3.09, 5.472], [4.702, 3.563, 6.031], [2.404, 6.72, 13.991], [3.18, 1.634, 11.888], [0.234, 5.494, 10.459], [1.562, 1.701, 13.94], [4.238, 7.3, 12.226], [3.94, 2.313, 10.654], [4.774, 3.617, 11.035], [9.178, 0.619, 9.899], [7.493, 2.953, 5.898], [4.209, 4.91, 13.289], [8.001, 6.957, 10.491], [10.004, 8.618, 9.819], [3.939, 0.598, 14.296], [9.209, 6.753, 8.264], [0.376, 6.528, 6.445], [5.028, 0.92, 8.514], [8.039, 7.055, 13.052], [9.854, 1.72, 8.928], [5.696, 10.062, 8.014], [9.309, 6.097, 6.815], [1.32, 4.409, 7.427], [3.243, 6.126, 12.783], [7.226, 9.106, 21.806], [5.452, 7.731, 19.968], [1.972, 1.37, 23.571], [5.476, 2.742, 22.096], [3.69, -0.214, 17.951], [8.936, 7.25, 16.124], [3.728, 5.325, 23.199], [2.011, 7.75, 19.927], [1.975, 2.74, 22.098], [5.425, 9.085, 18.377], [8.975, 7.992, 22.099], [7.503, -0.654, 18.774], [5.478, 4.18, 23.622], [7.132, 1.129, 19.541], [0.17, 6.276, 19.445], [7.224, 6.58, 21.614], [0.228, 5.327, 23.199], [0.223, 6.579, 21.614], [8.975, 6.621, 23.572], [0.524, 4.972, 17.771], [1.893, 9.055, 18.229], [5.477, 9.43, 23.621], [2.02, 3.85, 18.469], [5.376, -0.002, 19.828], [5.443, 5.211, 19.662], [8.97, 2.06, 19.795], [1.972, 6.62, 23.574], [8.751, -0.211, 16.503], [1.975, 7.991, 22.1], [7.227, 5.327, 23.198], [3.72, 6.579, 21.615], [1.71, 9.473, 16.235], [0.226, 0.077, 23.196], [0.225, 9.104, 21.808], [0.34, 1.186, 19.482], [6.959, 7.53, 17.798], [2.011, 0.004, 19.736], [6.987, 4.991, 17.655], [0.222, 1.328, 21.612], [1.966, 5.232, 19.898], [3.638, 2.51, 18.049], [7.232, 6.376, 16.064], [7.233, 6.229, 19.468], [8.975, 9.43, 23.622], [3.719, 1.328, 21.613], [5.305, 3.816, 18.111], [0.227, 3.856, 21.809], [1.976, 9.429, 23.623], [1.972, 2.523, 20.04], [5.473, 1.372, 23.567], [0.768, 2.226, 17.814], [3.711, 6.439, 19.478], [1.978, 4.179, 23.624], [3.726, 0.078, 23.197], [8.973, 1.372, 23.568], [3.726, 3.855, 21.808], [5.473, 6.621, 23.57], [8.976, 2.742, 22.096], [7.002, 1.847, 17.605], [7.226, 0.078, 23.195], [3.725, 9.104, 21.809], [10.399, -0.52, 18.575], [3.632, 5.02, 17.914], [5.475, 7.992, 22.098], [3.705, 1.104, 19.528], [7.221, 1.331, 21.612], [5.555, 2.54, 19.833], [8.994, 8.689, 17.866], [8.977, 4.18, 23.622], [8.951, 5.174, 19.471], [7.226, 3.857, 21.806], [3.76, 7.788, 17.902], [6.171, 3.19, 13.193], [9.406, 9.814, 12.14], [9.137, 3.498, 17.324], [3.804, 8.689, 15.09], [2.673, 1.34, 16.222], [5.857, -0.628, 16.498], [7.557, 0.899, 12.607], [5.169, 3.544, 16.029], [7.653, 4.573, 15.152], [1.58, 7.792, 11.228], [9.496, 1.774, 13.733], [6.112, 7.445, 14.701], [6.475, 3.281, 14.953], [10.167, 9.994, 14.459], [8.938, 7.705, 19.788], [0.678, 6.139, 15.627], [7.164, 0.497, 16.334], [0.356, 7.586, 17.888]]}, "run_times": ["melt and quench of 2 cells with the learned potential PET-MAD, 64 runs (162 atoms): 2,434 to 6,188 s each on 4 vCPUs (AMD EPYC, Intel Xeon).", "r²SCAN relaxation, 128 runs (162 atoms): 106 to 1,242 s each on 16 vCPUs (AMD EPYC, Intel Xeon).", "HSE06 single point, 4 runs (162 atoms): 413 to 866 s each on 16 vCPUs (AMD EPYC, Intel Xeon)."]}